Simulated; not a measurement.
{"formula": "Y3NiPt2Sn3", "space_group": "P-62m", "property": "Mössbauer parameters", "of": {"nucleus": "119Sn"}, "method": {"name": "r²SCAN", "program": "dft", "known_error": "In our tests its isomer shifts missed 27 measured ones by 0.12 mm/s on average, and its splittings were typically a quarter off, and too large for tin(II)."}, "notes": ["The parameters are for atoms at rest. Velocities are for the γ ray of 23.87 keV. The splitting has the sign of eQVzz, for the excited level's tabulated quadrupole moment Q of −132 mb (Stone, IAEA, INDC(NDS)-0833, 2021).", "The isomer shift is against CaSnO₃ or SnO₂, from the density at the nucleus by a straight line that is fitted to the measured shifts of 27 sites. How well it ranks similar crystals hasn't been tested.", "Spin–orbit coupling is left out, which can move the gradients at and beside Pt and Sn. In our tests it moved some heavy elements' by next to nothing, and Bi's in Bi₂Se₃ by over half."], "values": {"sites": {"Sn": {"isomer_shift_mm_per_s": 1.68, "quadrupole_splitting_mm_per_s": -0.66, "Vzz_1e21_V_per_m2": 7.92, "asymmetry": 0.15, "Vzz_axis": "at right angles to c"}}}, "structure": {"cell": {"a": 7.459, "c": 3.916}, "sites": [["Y", "3f", 0.4054, 0, 0], ["Ni", "1a", 0, 0, 0], ["Pt", "2d", "1/3", "2/3", 0.5], ["Sn", "3g", 0.7525, 0, 0.5]], "relaxed_in": "r²SCAN", "starting_structure": "a guess, made by putting other elements into another crystal's structure, and relaxing or resizing it with learned potentials"}, "ground_state": {"method": "r²SCAN", "program": "dft", "energy_above_hull_meV_per_atom": 0, "magnetic_order": "none"}, "notes_on_the_results": {"notes": ["By Löwdin's projections, Sn's valence shell holds 1.36 s and 3.04 p electrons, of which the p orbital along the axis of Vzz holds 0.93 electrons, and the two across it 1.06 each on average. These counts move charge from anions to cations, so they compare only between sites with like neighbours, and to about 0.03 electron. In our tests an imbalance of under 0.2 electron followed the gradient poorly. In a few test crystals an s electron was worth about +3.6 mm/s of shift, and a p electron −0.4."]}, "run_times": {"this_property": ["r²SCAN single point with electric field gradients (9 atoms, 2,541 k-points): 15 s on 16 vCPUs (AMD EPYC).", "r²SCAN single point with electric field gradients (9 atoms, 1,296 k-points): 50 s on 4 vCPUs (AMD EPYC).", "r²SCAN single point (9 atoms, 637 k-points): 38 s on 4 vCPUs (AMD EPYC).", "Together these used 9.9 vCPU-minutes."]}}